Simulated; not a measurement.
{"step": "ScBr3* + Al* → ScBr2* + AlBr*", "face": "Al₃Sc(111)", "about": "Part of a network of reactions for the thermal atomic layer deposition of Al3Sc on itself. The slab was cut from the crystal at rev-vdW-DF2's lattice (a = 4.094 Å), and is 7.3 Å thick, with its lowest 50% of atoms held and Al and Sc outermost. In rev-vdW-DF2 it had the lowest surface energy of 9 endings of 5 low-index faces that aren't polar, each in its smallest cell, at chemical potentials midway between those of the film's equilibria with its two neighbouring solids. In rev-vdW-DF2's tests of this slab with Cl, CO and an adatom, a finer k-mesh than the energies' moved an energy of adsorption by up to 0.03 eV (2.3%), a wider cell (where the site was the same) by 0.04 eV (2.8%), and more held layers by 0.11 eV (7.6%), where the percentages are of those energies' mean size.", "method": "Plane-wave PAW DFT in our DFT code. rev-vdW-DF2 made the structures and vibrations, from starts that learned potentials proposed, and r²SCAN+rVV10, optB88-vdW and RPBE are single points on those structures. optB88-vdW is close kin to rev-vdW-DF2, so their agreement shows little, and RPBE has no dispersion, so it binds large fragments too weakly. A star marks what is adsorbed. Each fragment is alone in its cell on a clean face, where a film that grows is crowded and rough. Energies are electronic, with no zero-point energy unless they say so. The slab is Al48Sc16, with its lowest 32 atoms held, in a cell of 1.16 nm² by 25 Å, with a dipole correction. Its k-mesh is 2×2 shifted for structures and 3×3 shifted for energies, which are extrapolated from a Gaussian smearing of 0.2 eV. Each energy had a search for lower electronic states. rev-vdW-DF2's also tested for a magnet, and the other methods have spin only where it found one. Wavenumbers are with the slab held still, so by the reduced mass the stretch of a bond to one of its atoms is too low, by up to about half where that atom is much the lighter. Reactants and products are each at their lowest found, and apart, from runs that aren't among those timed here. For a metal complex that any cycle doses, a whole silane, H2, O2, O3 and N2O, that is only among the forms in which it lands from the gas. Atoms count as bonded within 1.22 times the sum of their covalent radii plus 0.1 Å, and hollows of different stacking aren't told apart.", "search": "The learned potential PET-MAD began 18 scans and 40 guesses with the bonds half made, and refined the lowest, which it also tried at 24 other places. Another learned potential climbed from 32 copies of the lowest tops. DFT tried 4 of the lowest paths, and a lower one may exist. Moves between sites and conformers are taken to be faster than the step. One calculator jumped between all these structures, which is the likely cause of any warning on its trajectory's energy.", "known_errors": ["Against 15 barriers of small molecules on Ru, Rh, Ir and NiAl, derived from measurements (three are those of functionals that match molecular beams, one of them RPBE), the mean absolute error was 0.41 eV (46% of the mean size) in rev-vdW-DF2, 0.50 (55%) in r²SCAN+rVV10, 0.35 (39%) in optB88-vdW and 0.16 (18%) in RPBE. On average rev-vdW-DF2 put the 7 from the gas 0.56 eV (77%) too low, the 5 splittings on the surface 0.29 eV (31%) too low and the 3 recombinations 0.28 eV (22%) too high. In rev-vdW-DF2, 29 differences between them of over 0.2 eV (0.87 on average) were 58% off, and 86% had the right sign. So rev-vdW-DF2 missed our pass mark (0.2 eV and 25%, with differences under 50% off and 85% right in sign). RPBE met it. Trends between faces are barely tested. No measured case had a halogen, a precursor or a large ligand, or was on Mo or a silicide.", "In all 26 whole reactions that were checked against tabulated enthalpies (of metal halides, carbonyls and RuO₄), all four methods put the way from the gaseous precursor to the film too far uphill, by a mean 1.6 to 1.9 eV a molecule (47% to 57% of the mean size). Their spread doesn't show this error, and how it's shared among the steps is unknown.", "A random 162 steps were searched again on PET-MAD alone, about three times as hard and from another seed. In rev-vdW-DF2 its top was over 0.1 eV lower (about 14% of a typical barrier) in 24, and that much higher in 11. Only 10 of the lower ones were converged saddles that lead to the products, and those were at most 0.5 eV lower.", "As a test of the program alone, VASP made r²SCAN+rVV10 single points on the same structures for 1099 steps of smaller fragments without spin. Its barriers differed from our DFT code's by a mean 0.004 eV (0.6% of their mean size), and by at most 0.03."], "outcome": "The top is a saddle that was converged on DFT's forces, with a negative curvature along its mode. DFT relaxations from its two sides gave the structures before and after it. Those could stop at 0.05 eV/Å, so either may be a shelf and no true minimum.", "top_above_the_reactants_eV": {"rev-vdW-DF2": 0.95, "r²SCAN+rVV10": 0.95, "optB88-vdW": 0.98, "RPBE": 0.71, "range": "0.27 eV, 30% of their mean size (0.03 eV without RPBE)"}, "reaction_energy_eV": {"rev-vdW-DF2": 0.81, "r²SCAN+rVV10": 0.77, "optB88-vdW": 0.86, "RPBE": 0.48, "range": "0.38 eV, 52% of their mean size (0.09 eV without RPBE)", "signs": "agree"}, "rates": {"about": "By transition-state theory, at kT/h over the highest in free energy of the top and the two sides, with no tunnelling, diffusion or count of equivalent paths. Where two fragments meet, a constant is per site, and is to be multiplied by both coverages. The adsorbate's atoms vibrate harmonically on a rigid slab, with imaginary modes and those under 50 cm⁻¹ raised to that, which understates the entropy of what is loosely bound.", "°C": [200, 300, 400], "forward": {"rev-vdW-DF2_zero_point_change_to_the_top_eV": 0.0, "rev-vdW-DF2_prefactor_over_the_top_at_300_°C_per_s": "3.2e+12", "log10_rate_constant_per_s": {"rev-vdW-DF2": [2.4, 4.2, 5.4], "r²SCAN+rVV10": [2.4, 4.1, 5.4], "optB88-vdW": [2.1, 3.9, 5.2], "RPBE": [5.0, 6.3, 7.2], "range": [2.9, 2.4, 2.0], "range_without_RPBE": [0.3, 0.3, 0.2]}}, "backward": {"rev-vdW-DF2_zero_point_change_to_the_top_eV": -0.01, "rev-vdW-DF2_prefactor_over_the_top_at_300_°C_per_s": "1.7e+12", "log10_rate_constant_per_s": {"rev-vdW-DF2": [10.9, 11.1, 11.3], "r²SCAN+rVV10": [10.4, 10.7, 10.9], "optB88-vdW": [11.0, 11.2, 11.4], "RPBE": [9.9, 10.3, 10.6], "range": [1.1, 0.9, 0.8], "range_without_RPBE": [0.6, 0.5, 0.5]}}}, "in_rev-vdW-DF2": {"apart": {"ScBr3*": "Sc to 3 Al; Br to 1 Sc (×3)", "Al*": "Al to 3 Al", "AlBr*": "Al to 3 Al", "ScBr2*": "Sc to 3 Al and 2 Sc; Br to 1 Sc (×2)"}, "along_the_path": {"before": {"eV_against_the_top_on_the_structures_mesh": -0.91, "parting_Sc1–Br4_Å": 2.62, "forming_Br4–Al5_Å": 4.06, "bonded": "Sc to 3 Al; Br to 1 Sc (×3); Al to 3 Al"}, "top": {"eV_against_the_top_on_the_structures_mesh": 0.0, "parting_Sc1–Br4_Å": 4.57, "forming_Br4–Al5_Å": 2.36, "bonded": "Sc to 3 Al and 2 Sc; Br to 1 Sc (×2); Al to 3 Al and 1 Sc"}, "after": {"eV_against_the_top_on_the_structures_mesh": -0.12, "parting_Sc1–Br4_Å": 6.07, "forming_Br4–Al5_Å": 2.29, "bonded": "Sc to 3 Al and 2 Sc; Br to 1 Sc (×2); Al to 3 Al"}}, "at_the_top": {"bonds_to_the_slab_Å": {"Sc1–Al(s)": [2.74, 2.88, 2.91], "Sc1–Sc(s)": [3.66, 3.68], "Br2–Sc(s)": [2.79], "Br3–Sc(s)": [2.81], "Al5–Al(s)": [2.57, 2.6, 2.73], "Al5–Sc(s)": [3.39]}, "own_bonds_Å": {"Sc1–Br2": 2.59, "Sc1–Br3": 2.59, "Br4–Al5": 2.36}, "bader_charge_e": -0.24, "bader_charges_e": {"Sc1": 1.41, "Br2": -0.68, "Br3": -0.69, "Br4": -0.79, "Al5": 0.52}, "work_function_eV": {"clean": 4.43, "with_it": 4.66}, "d_band_centre_of_the_bonded_atoms_when_clean_eV": 1.95, "largest_move_of_a_slab_atom_Å": 0.32, "wavenumbers_cm-1": "28i 27 37 41 58 79 85 93 99 171 177 191 235 259 365", "structure_Å": "Sc1 0.00 0.00 2.02; Br2 2.23 -1.05 2.80; Br3 -2.29 -0.90 2.83; Br4 1.26 4.13 3.52; Al5 2.55 5.05 1.78; Sc(s) -2.86 -1.33 0.11; Sc(s) 2.80 -1.34 0.08; Al(s) -0.03 -1.51 -0.27; Al(s) -1.51 1.25 -0.13; Al(s) 1.46 1.19 -0.17; Sc(s) 0.04 3.68 -0.03; Al(s) 2.91 3.49 -0.23; Al(s) 1.31 6.28 -0.14; Al(s) 4.32 6.12 0.00"}}, "run_times": ["a search for a fragment's poses with the learned potential PET-MAD (68 atoms): 714 s on 16 vCPUs (AMD EPYC).", "a search for a step's saddles with the learned potential PET-MAD (69 atoms): 1,285 s on 16 vCPUs (AMD EPYC).", "rev-vdW-DF2 search for a saddle and its ends in our DFT code, with the learned potential PET-MAD choosing the steps, 2 runs (69 atoms): 348 to 410 s each on 16 vCPUs (AMD EPYC).", "rev-vdW-DF2 relaxation of a slab in our DFT code (64 atoms): 17 s on 16 vCPUs (AMD EPYC).", "rev-vdW-DF2 single point on a slab in our DFT code, with a search for lower electronic states, 3 runs (64 to 69 atoms): 14 to 157 s each on 16 vCPUs (AMD EPYC).", "r²SCAN+rVV10 single point on a slab in our DFT code, with a search for lower electronic states, 2 runs (64 to 69 atoms): 59 to 70 s each on 16 vCPUs (AMD EPYC).", "optB88-vdW single point on a slab in our DFT code, with a search for lower electronic states, 2 runs (64 to 69 atoms): 23 to 39 s each on 16 vCPUs (AMD EPYC).", "RPBE single point on a slab in our DFT code, with a search for lower electronic states, 2 runs (64 to 69 atoms): 12 to 27 s each on 16 vCPUs (AMD EPYC).", "searches for saddles and their ends with a learned potential, and not DFT (69 atoms): 19 s on one shared H100.", "rev-vdW-DF2 force constants of an adsorbate by finite differences in our DFT code (69 atoms): 302 s on 16 vCPUs (AMD EPYC)."]}